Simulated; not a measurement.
{"formula": "HfCoSi", "space_group": "Pnma", "property": "magnetocrystalline anisotropy and orbital moments", "method": {"name": "r²SCAN with spin–orbit coupling, in the projected form, by second variation, summed by tetrahedra, without the spins' canting", "program": "dft", "known_error": "On 20 ferromagnetic metals in our tests, given their measured structures and orders, it had the measured easy direction for 16 and the anisotropy constant within a factor of two for 10, but another order can reverse its sign. r²SCAN has no unique form for spins that can tilt. On 60 random magnets with small cells, in the DFT code but with smearing, older PAW data and coarser k-meshes, the spin–orbit part in its multicollinear form, which we trust less, differed from the projected form's by a median of 21%, and had the other sign for 6."}, "notes": ["With so heavy an element, second variation can be a third off a self-consistent result.", "The anisotropy is for 0 K, and includes the dipolar energy. We haven't tested the orbital moments against measurements.", "The remaining notes are on the crystal's structure and ground state.", "r²SCAN can give a metal moments that are too large, or that the real one lacks, and can choose the wrong order."], "caution": "Some of these results are doubtful; see the notes after them.", "structure": {"cell": {"a": 6.351, "b": 3.86, "c": 7.017}, "sites": [["Hf", "4c", 0.0041, 0.25, 0.1941], ["Co", "4c", 0.1508, 0.25, 0.5649], ["Si", "4c", 0.2834, 0.25, 0.8924]], "relaxed_in": "r²SCAN", "starting_structure": "a calculated one from the Materials Project"}, "values": {"anisotropy_constant_MJ_per_m3": 0.1, "anisotropy_energy_meV_per_magnetic_atom": 0.027, "easy_axis": "b", "hard_axis": "c", "direction_is_clear_of_the_k_point_error": false, "spin_magnetisation_T": 0.22, "orbital_moments_μB": {"spins along b": {"Hf": 0.006, "Co": 0.062}, "spins along a": {"Hf": 0.003, "Co": 0.044}}}, "ground_state": {"method": "r²SCAN", "program": "dft", "energy_above_hull_meV_per_atom": 0, "magnetic_order": "ferromagnetic"}, "notes_on_the_results": {"notes": ["Spin–orbit coupling is added to the collinear state by second variation. In r²SCAN the spin moments within atomic spheres are Co 0.82 μB.", "The easiest direction comes out as b. Spins along a cost 0.0267 meV per magnetic atom more, and along c, the hardest, 0.2777. The barrier between the first two is K = 0.100 MJ/m³, to within about 0.058 from the k-points and how they are summed. K is too near its error, so which direction is easier isn't settled.", "In meV per magnetic atom, the energy along a less that along b is made of +0.0222 from spin–orbit coupling in second variation with smearing, +0.0043 from removing the smearing and +0.0002 from the dipolar fields between the atoms (without a sample's shape). Half the change in each element's spin–orbit energy is Hf +0.0120, Co +0.0109, Si −0.0004. That splits what two elements cause together equally between them, and would add up to the first part if second order were exact.", "Orbital moments are means over a site's atoms, projected on orthogonalised (Löwdin) atomic orbitals, in second variation, and positive where parallel to the atom's spin.", "The anisotropy field 2|K|/M would be 1.13 T and the hardness 1.60, but no field, magnetic hardness or energy product is given as a value, since K's sign isn't settled.", "The dipolar part is summed over the spin density of the run without spin–orbit coupling. It leaves out each atom's field on itself, taking an atom to be all the points that lie nearest to it. With touching spheres as the atoms, it would be +0.0005 meV per magnetic atom, in place of +0.0002.", "In its projected form, r²SCAN sees the spin density only along the direction that is being tested, so a tilt of the spins away from that direction has no exchange field. Symmetry lets the spins cant when they lie along some of these directions. The projected form leaves out the energy of that canting, which can exceed the whole anisotropy, and reverse its sign.", "The finest k-mesh has 2,000 points. The directions' energies are summed on it by tetrahedra, which have no smearing but converge more slowly with the k-mesh. The density, the spin and orbital moments and the elements' shares have a Gaussian smearing of 0.1 eV. The PAW data and the cutoff, of 561 eV, are the defaults of the DFT code."]}, "run_times": {"this_property": ["r²SCAN single point (12 atoms, 250 k-points, spin-polarised): 38 s on 8 vCPUs (Intel Xeon).", "NumPy and SciPy, dipolar sum over the spin density: 7 s on 8 vCPUs (Intel Xeon).", "r²SCAN single point with force-theorem magnetic anisotropy, continued from the converged state (12 atoms, 250 k-points, 2,000-point k-mesh for the non-self-consistent bands, spin-polarised): 5.0 min on 8 vCPUs (Intel Xeon).", "Together these used 46 vCPU-minutes."]}}